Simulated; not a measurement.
{"formula": "MgIrAs", "space_group": "Pnma", "property": "orbital make-up of the electronic states", "method": {"name": "r²SCAN, with Löwdin's projections of the states", "program": "our DFT code", "known_error": "In our tests on 61 crystals, our DFT code and VASP agreed within 0.05 eV on a centre and 1 point on a share nine times in ten, but another choice of orbitals often changes a share by 10 to 60% of itself, and typically moves a centre by 0.1 eV, or by 0.3 for an early metal's d and 0.7 for a metal's p."}, "notes": ["Our DFT code projects the states on free atoms' orbitals, made orthogonal by Löwdin's method, and our own script averages over energy, so counts and shares are approximate.", "A shell's centre is the mean energy of the middle 80% of its filled states, over all its element's atoms, and its marks are the means around their 10% and 90% points. Its count includes its share of the bonds, so a formally empty shell has one too.", "Energies are from the Fermi level, and states are counted down to −12 eV, or −17 for As 4s and As 4p. A shell may have gaps between its marks, so its centre is a mean and needn't be a level. Weight in a distant band can pull a mark far out, and the centre too.", "Densities of states are of both spins, and are converged to about 5%, except beside narrow peaks and in dips. Those at the Fermi level are averaged over about 0.1 eV, so beside a steep edge they take in its tail.", "The rest of the states lies in shells that aren't named, such as most elements' outer s, or in no orbital, as between the atoms. Most metals' empty p shells aren't projected on, so their neighbours' counts and shares take in part of that weight.", "These states are calculated without spin–orbit coupling, which would split Ir 5d."], "structure": {"cell": {"a": 6.517, "b": 4.144, "c": 7.289}, "sites": [["Mg", "4c", 0.0173, 0.25, 0.175], ["Ir", "4c", 0.1589, 0.25, 0.5519], ["As", "4c", 0.2864, 0.25, 0.8706]], "relaxed_in": "r²SCAN", "starting_structure": "a calculated one from the Alexandria database"}, "values": {"filled_shells": {"Ir 5d": {"electrons_per_atom": 8.2, "centre_eV": -3.52, "lower_mark_eV": -6.2, "upper_mark_eV": -1.4}, "As 4s": {"electrons_per_atom": 1.7, "centre_eV": -12.82, "lower_mark_eV": -13.9, "upper_mark_eV": -6.0}, "As 4p": {"electrons_per_atom": 3.9, "centre_eV": -5.49, "lower_mark_eV": -7.6, "upper_mark_eV": -1.7}}, "states_at_the_fermi_level_per_eV_per_atom": 0.32, "mean_states_per_eV_per_atom_in_ranges_from_the_fermi_level": {"−1.5 to 0 eV": 0.35, "−0.3 to 0 eV": 0.26, "0 to 0.3 eV": 0.42, "0 to 1.5 eV": 0.41}, "shares_at_the_fermi_level_percent": {"Ir 5d": 47, "As 4p": 29, "As 4s": 7, "the rest": 16}, "states_at_the_fermi_level_per_eV_per_atom_of_its_element": {"Ir 5d": 0.46, "As 4s": 0.072, "As 4p": 0.28}}, "ground_state": {"method": "r²SCAN", "program": "our DFT code", "energy_above_hull_meV_per_atom": 92, "magnetic_order": "none"}, "notes_on_the_results": {"notes": ["Within 1.5 eV of the Fermi level the density of states, per eV and atom and averaged over about 0.1 eV, is highest (0.59) at +0.60 eV. It stays above half of that from −0.03 to +1.18 eV. Within 1.5 eV of the Fermi level it is lowest (0.22) at −0.45 eV."]}, "run_times": {"this_property": ["Our DFT code, r²SCAN single point with density of states (12 atoms, 270 k-points, 1,440-point k-mesh for the density of states): 48 s on 16 vCPUs (Intel Xeon)."]}}